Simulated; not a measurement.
{"formula": "HfFeRh4Zn2", "space_group": "P4/mmm", "property": "magnetic ground state among collinear orders", "method": {"name": "r²SCAN", "program": "dft", "known_error": "On metals of V to Ni other than oxides and halides in our tests, it told rightly whether a magnet has a net moment or is an antiferromagnet in 82 of 96, made strong magnets' net moments 14% too large on average, and gave moments to 13 of 22 that have no magnetic order. Its competing phases and elements may have used one too. Put on one zero, their energies agreed within 0.13 meV per atom in nine of ten, but about one magnetic run in fifty ended in another state."}, "notes": ["The moments are spins alone, and a site's is that within a sphere whose radius is about 0.4 of its atom's shortest bond.", "The values with spin–orbit coupling rest on a further run, with no atom moved and the spins started along c. All the others leave it out.", "The polarisation is averaged over about 0.1 eV.", "Moments that are too large can reverse the polarisation's sign, as they do in iron.", "In our tests r²SCAN made most magnetic metals' net moments too large, a few by over half. A weak moment can be several times too large, and even a large one may not be real."], "caution": "Some of these results are doubtful; see the notes after them.", "structure": {"cell": {"a": 4.301, "c": 6.125}, "sites": [["Hf", "1a", 0, 0, 0], ["Fe", "1d", 0.5, 0.5, 0.5], ["Rh", "4i", 0, 0.5, 0.2616], ["Zn", "1b", 0, 0, 0.5], ["Zn", "1c", 0.5, 0.5, 0]], "relaxed_in": "r²SCAN", "starting_structure": "a calculated one from the Open Quantum Materials Database"}, "values": {"magnetic_order": "ferromagnetic", "kind_of_order_is_decided_in_this_method": true, "net_moment_μB_per_formula_unit": 4.35, "magnetisation_T": 0.45, "site_moments_μB": {"Hf": -0.09, "Fe": 3.43, "Rh": 0.34}, "spin_polarisation_at_fermi_level_percent": 7, "with_spin_orbit": {"sizes_of_spin_moments_μB": {"Fe": 3.43, "Rh": 0.35}, "net_spin_moment_μB_per_formula_unit": 4.39}, "without_it_on_the_same_k_points": {"sizes_of_spin_moments_μB": {"Fe": 3.43, "Rh": 0.35}, "net_spin_moment_μB_per_formula_unit": 4.4}, "list_of_orders": [{"order": "parallel spins", "energy_meV_per_magnetic_atom": 0}, {"order": "spins opposed in none of the Fe–Fe pairs at 4.30 Å and half at 6.12 Å", "energy_meV_per_magnetic_atom": 60}, {"order": "spins opposed in none of the Fe–Fe pairs at 4.30 Å and all at 6.12 Å", "energy_meV_per_magnetic_atom": 100}, {"order": "spins opposed in all of the Fe–Fe pairs at 4.30 Å and none at 6.12 Å", "energy_meV_per_magnetic_atom": 156}]}, "ground_state": {"method": "r²SCAN", "program": "dft", "energy_above_hull_meV_per_atom": 0}, "notes_on_the_results": {"notes": ["By their coarse meshes of k-points, the list's energies can be several meV off.", "This is the lowest state found from nine collinear starts. The list's distances and energies, per Fe, are from rougher runs with fewer k-points, on the structure relaxed from parallel spins. With the full k-points, and relaxed only where that promised a gain, the best other state of short period (spins opposed in none of the pairs at 4.30 Å and all at 6.12 Å) lies 102 meV per Fe higher. An order that turns over less often, as with two layers up and two down, or unevenly, as with one spin in four, lies closer to parallel spins, at +60 meV per Fe in the rougher runs, but isn't counted as the best other state. The list leaves out further states, from +167 up."]}}